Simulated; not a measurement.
{"formula": "BaHf(PO4)2", "space_group": "C2/m", "property": "effective masses", "method": {"name": "r²SCAN without spin–orbit coupling or phonons, as the bare bands' conductivity masses, averaged over each edge's carriers at 300 K", "program": "The DFT code and BoltzTraP2 26.3.1"}, "notes": ["A carrier's mass is the harmonic mean over directions.", "The distance to the next band is the least at one k-point, among the states within 0.1 eV of the edge.", "Values are capped at 50 mₑ. A heavier mass is only rough, and the interpolation's noise can make it far too light.", "Coordinates of k are in the reciprocal axes of the conventional cell.", "The remaining notes are on the crystal's structure and ground state.", "The gap in r²SCAN is typically 20 to 30% too narrow, by our tests."], "caution": "Some of these results are doubtful; see the notes after them.", "structure": {"cell": {"a": 8.556, "b": 5.311, "c": 7.891, "beta": 93.41}, "sites": [["Ba", "2a", 0, 0, 0], ["Hf", "2c", 0, 0, 0.5], ["P", "4i", 0.3632, 0, 0.7193], ["O", "4i", 0.2277, 0, 0.5836], ["O", "4i", 0.3131, 0, 0.8996], ["O", "8j", 0.0356, 0.2636, 0.3112]], "relaxed_in": "r²SCAN", "starting_structure": "a calculated one from the Materials Project"}, "values": {"electron_mass_mₑ": 1.5, "electron_masses_by_direction_mₑ": {"along b": 0.84, "at 9° from the normal to the ab plane": 1.5, "at 9° from a": 5.4}, "electron_density_of_states_mass_mₑ": 1.6, "effective_density_of_conduction_states_at_300_K_per_cm3": 5.2e+19, "conduction_bottom_at": "Γ", "distance_to_the_next_conduction_band_eV": 0.39, "hole_mass_mₑ": 3.3, "hole_masses_by_direction_mₑ": {"along b": 1.9, "at 28° from c": 2.8, "at 28° from the normal to the bc plane": "over 50"}, "hole_density_of_states_mass_mₑ": 7.5, "effective_density_of_valence_states_at_300_K_per_cm3": 5.1e+20, "valence_top_at": "zone-boundary point k = (0, 0, 0.5)", "distance_to_the_next_valence_band_eV": 0.01}, "ground_state": {"method": "r²SCAN", "program": "dft", "energy_above_hull_meV_per_atom": 0, "magnetic_order": "none"}, "notes_on_the_results": {"notes": ["Holes, whose edge lies at the zone-boundary point k = (0, 0, 0.5): 1.93 mₑ along b, 2.75 at 28° from c and 66 at 28° from the normal to the bc plane, with a harmonic mean of 3.35. Their density-of-states mass, with all bands and valleys, is 7.49 mₑ. At the edge's own wavevector, the next band lies 0.12 eV lower. Among the states within 0.1 eV of the edge, that vertical distance falls to about 0.01 eV."], "on_the_method": {"known_error": "We have no test on bands as narrow as its holes', whose masses depend strongly on the functional, and whose real carriers often hop as small polarons, while in our tests the electrons' masses of 12 semiconductors were 8% off HSE06's."}}, "run_times": {"this_property": ["r²SCAN single point with band energies, 2 runs (12 atoms, 48 k-points): 4 s (bands at 1 k-point) and 29 s (bands at 88 k-points) on 4 vCPUs (AMD EPYC).", "r²SCAN single point with band energies, 4 runs (12 atoms, 48 k-points): from 7 s (bands at 282 k-points) to 20 s (bands at 259 k-points) on 16 vCPUs, summing to 54 s.", "BoltzTraP2, band interpolation and Boltzmann transport (12 atoms, 7 bands, 597 irreducible k-points): 9 s on 4 vCPUs (Intel Xeon).", "Together these used 17 vCPU-minutes."]}}